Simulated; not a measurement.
{"formula": "K2Au2PuTe4", "space_group": "C2/m", "property": "band gap", "method": {"name": "HSE06, without phonons or spin–orbit coupling", "program": "dft", "known_error": "In our tests HSE06 left no gap in two magnets that are measured to have one of about 1 eV or more."}, "notes": ["The calculation keeps the crystal's symmetry, so it could miss a gap that needs orbitals or charges to order, or atoms to pair.", "The remaining notes are on the crystal's structure and ground state.", "A partly filled 5f shell has several states in r²SCAN, and a calculation can end in one that is up to 0.1 eV per atom above the lowest, with another gap and another ranking of the magnetic orders. In our tests, r²SCAN's volumes for metals with moments on plutonium ran from 6% too small to 10% too large.", "The ground state's moments on plutonium are the spins alone, without the orbital moments that spin–orbit coupling brings. The real moments on plutonium, and their order, may be quite different, and in many such metals they vanish.", "DFT can miss strong correlation in the 5f bands of plutonium, so the real states at the Fermi level may be quite different.", "r²SCAN+rVV10 can give a metal moments that are too large, or that the real one lacks, and can choose the wrong order."], "structure": {"cell": {"a": 15.824, "b": 4.384, "c": 8.441, "beta": 109.28}, "sites": [["K", "4i", 0.1307, 0, 0.5749], ["Au", "4i", 0.3227, 0, 0.0057], ["Pu", "2a", 0, 0, 0], ["Te", "4i", 0.202, 0, 0.2074], ["Te", "4i", 0.4889, 0, 0.2497]], "relaxed_in": "r²SCAN+rVV10", "starting_structure": "a calculated one from the Alexandria database"}, "values": {"band_gap_eV": 0.0}, "ground_state": {"method": "r²SCAN+rVV10", "program": "dft", "energy_above_hull_meV_per_atom": 26, "band_gap_eV": 0.0, "band_gap_with_spin_orbit_eV": 0.0, "magnetic_order": "antiferromagnetic"}, "notes_on_the_results": {"notes": ["The remaining notes are on the crystal's structure and ground state.", "Spin–orbit coupling takes the ground state's density of states at the Fermi level from 0.40 to 0.52 per eV per atom."]}, "run_times": {"this_property": ["HSE06 single point with band energies, 2 runs (18 atoms, 36 k-points, bands at 6 k-points, spin-polarised): 33 to 83 min each on 32 vCPUs (Intel Xeon).", "PBEsol+U single point, 3 runs (18 atoms, 5 k-points, spin-polarised): 21 to 65 s each on 4 vCPUs (Intel Xeon), summing to 2.0 min.", "PBEsol+U search for the lowest filling of the orbitals (18 atoms, 5 k-points, spin-polarised, light settings): 3.8 min on 4 vCPUs (Intel Xeon).", "HSE06 single point with band energies, with its SCF unconverged, 4 runs (18 atoms, 36 k-points, bands at 6 k-points, spin-polarised): 5.6 to 20 min each on 32 vCPUs (Intel Xeon), summing to 52 min.", "Together these used 90 vCPU-hours."]}}